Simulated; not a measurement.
{"formula": "C34H18O20Sr5", "space_group": "P-1", "property": "vacancy", "of": {"defect": "Sr vacancy", "charge": 0}, "method": {"name": "r²SCAN+rVV10 supercell, relaxed in a fixed cell", "program": "dft", "known_error": "In 25 pure metals the vacancy's energy was 0.3 eV from the measured one on average and up to 1.1 eV off, and five vacancies other than O's in compounds with a gap were 0.2 to 1.1 eV too low; no alloy or metallic compound was checked, and of magnetic compounds only two oxides, whose O vacancies were 0.3 and 0.9 eV too high."}, "notes": ["Only the neutral defect was calculated, though in a crystal with a gap a charged one may cost less.", "An element's sites are numbered in the order in which the structure lists them.", "The remaining notes are on the crystal's structure and ground state.", "The gap in r²SCAN+rVV10 is typically 20 to 30% too narrow, by our tests."], "values": {"formation_energy_with_its_atom_put_in_its_element_eV": null, "element_as": null, "change_of_net_moment_muB": null}, "structure": {"cell": {"a": 6.954, "b": 10.148, "c": 12.322, "alpha": 91.33, "beta": 89.66, "gamma": 104.2}, "sites": [["Sr", "1a", 0, 0, 0], ["Sr", "2i", 0.1247, 0.3787, 0.1169], ["Sr", "2i", 0.4315, 0.7898, 0.0553], ["H", "2i", -0.0242, 0.1832, 0.6701], ["H", "2i", 0.0758, 0.3114, 0.4973], ["H", "2i", 0.1111, 0.8757, 0.6317], ["H", "2i", 0.1901, 0.1529, 0.3756], ["H", "2i", 0.2644, 0.8266, 0.4574], ["H", "2i", 0.3052, 0.5359, 0.5063], ["H", "2i", 0.3699, 0.6419, 0.3557], ["H", "2i", 0.4303, 0.641, 0.6842], ["H", "2i", 0.3846, 0.1855, 0.5471], ["C", "2i", 0.0724, 0.285, 0.6711], ["C", "2i", 0.0831, 0.2616, 0.8699], ["C", "2i", 0.1298, 0.3547, 0.5759], ["C", "2i", 0.1406, 0.344, 0.7714], ["C", "2i", 0.2594, 0.4827, 0.5807], ["C", "2i", 0.2649, 0.8706, 0.6285], ["C", "2i", 0.2681, 0.4745, 0.7765], ["C", "2i", 0.2797, 0.92, 0.8279], ["C", "2i", 0.2963, 0.5719, 0.2898], ["C", "2i", 0.31, 0.1015, 0.1758], ["C", "2i", 0.3273, 0.5507, 0.8817], ["C", "2i", 0.3288, 0.5417, 0.6803], ["C", "2i", 0.3508, 0.8426, 0.5315], ["C", "2i", 0.3418, 0.1439, 0.3763], ["C", "2i", 0.3757, 0.892, 0.7238], ["C", "2i", 0.4262, 0.1151, 0.2782], ["C", "2i", 0.4519, 0.1642, 0.4712], ["O", "2i", 0.0888, 0.8146, 0.1245], ["O", "2i", 0.1521, 0.1408, 0.1759], ["O", "2i", 0.1918, 0.5473, 0.9528], ["O", "2i", 0.1948, 0.457, 0.3138], ["O", "2i", 0.205, 0.8214, 0.8887], ["O", "2i", 0.2115, 0.2677, 0.9442], ["O", "2i", 0.2736, 0.0406, 0.848], ["O", "2i", 0.3235, 0.6153, 0.1938], ["O", "2i", 0.3738, 0.0515, 0.091], ["O", "2i", 0.5008, 0.6222, 0.8942]], "relaxed_in": "r²SCAN+rVV10", "starting_structure": "a measured one from the Crystallography Open Database"}, "ground_state": {"method": "r²SCAN+rVV10", "program": "dft", "energy_above_hull_meV_per_atom": 165, "magnetic_order": "none"}, "notes_on_the_results": {"notes": ["Its energy isn't settled. Of the 103 atoms over 5.1 Å away, it moves 1 by more than the 0.5 Å that is allowed. The largest such move is H's 1.29 Å, so the supercell may be too small for it, or the crystal unstable. With the atom put back, the supercell doesn't return to the crystal's state, but stays 1.02 eV above it. In a supercell of 154 atoms that repeats every 10.8 Å, the calculation gave 8.24 eV for the vacancy on Sr2, against fcc Sr (space group Fm-3m, ferromagnetic in r²SCAN+rVV10, unlike the real metal; the moments lower that metal by about 8 meV per Sr atom). Relaxed again without the vacancy, the supercell stays 1.02 eV above the undistorted crystal, so the vacancy is set against the undistorted one, with only 0.05 eV taken off for that. A lone vacancy's energy in this crystal may be very different, so nothing here counts as a value. A learned potential (PET-OMat) gave DFT its first guess. Four further starting structures for DFT, on one of the sites, had a new bond between two of the vacancy's anions. Those gave no clearly lower form."]}, "run_times": {"this_property": ["Choice of a supercell: 2 s on 16 vCPUs (AMD EPYC).", "The learned potential PET-OMat, relaxations of a supercell with a vacancy (153 atoms, 3 defect positions): 23 min on 16 vCPUs (AMD EPYC).", "r²SCAN+rVV10 relaxation in a fixed cell, 18 runs (4 k-points): from 33 s (153 atoms, 8 steps) to 4.1 min (153 atoms, 26 steps) on 16 vCPUs, summing to 38 min.", "r²SCAN+rVV10 single point, 42 runs: from 10 s (77 atoms, 8 k-points) to 98 s (153 atoms, 4 k-points, spin-polarised) on 16 vCPUs, summing to 32 min.", "Together these used 25 vCPU-hours.", "Its runs, timed or not, include those on the perfect crystal, but not any shared ones behind its element's energy."]}}